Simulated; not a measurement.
{"property": "core-level binding energies and their shifts (XPS)", "surface": "Ru(0001), with a quarter layer of O in hcp hollows (2×2)", "species": "tBuOH (tert-butanol), adsorbed whole. Its O is bonded to 1 Ru of the surface. It donates 1 hydrogen bond.", "structure_from": "r²SCAN+rVV10 in our DFT code relaxed it, after a search with a learned potential. It's the lowest structure found in which the adsorbate stays whole, and its reactions, which may lead lower, weren't searched for. In that functional it lies at -1.31 eV from the clean slab and the free adsorbate.", "series": ["Core levels after adsorption of water and the alcohols, ROH, on Ru(0001), with a quarter layer of O in hcp hollows (2×2), changing the group R", "Core levels after adsorption of tBuOH on the metals, nitrides and oxides that meet in selective deposition, changing the surface", "Core levels after adsorption of tBuOH on Ru(0001), changing how the surface is ended"], "slab": "The slab was cut from the bulk crystal, with 4 atomic layers. The lowest 2 are held at the bulk's places. Here its cell has 64 Ru, 5 O, 4 C and 10 H in all, on 1.01 nm², which makes 0.99 of the added species per nm².", "definition": "A binding energy is the energy that takes one electron out of that atom's core shell, with the other electrons relaxed and the nuclei held, as in the main line of an X-ray photoelectron spectrum (XPS). It counts from the Fermi level. For a shift from a gas, the clean face's work function is added. A shift is this line less the other, so that a positive one is a higher binding energy. Its initial-state part is the change in the depth of the shell's Kohn–Sham level without a hole, and its final-state part is the rest, which is negative where the hole is better screened. Satellites, multiplets and vibrations are left out.", "method": "Plane-wave PAW DFT in VASP 6.6.1, in r²SCAN, RPBE and PBEsol, all on that one structure, with a cutoff of 450 eV, real-space projectors, Gaussian smearing of 0.15 eV, a shifted 3×3 mesh, and the Coulomb kernel cut off across the vacuum. The PAW files are Ru, O, C and H. Each energy is the difference of two self-consistent total energies, with and without the hole (ΔSCF). The hole is spherical and has no spin, and the rest of the core is frozen. The runs have no spin. The electron goes to the Fermi level. Our own classical correction, for a charge and its mirror image with the calculated dipole, takes out the repulsion of the hole's periodic images. Charges are Bader's, from critic2, and count the hole's own. They're only a rough guide to a shift, since a hole makes its atom's basin swell, and the border between two atoms of one element moves easily. So a species' gain of Bader electrons overstates what the hole draws from the slab, most of all where its atom is bonded to the surface. A bond here is a distance within about 0.4 Å of the sum of two covalent radii.", "scale": "The calculation gives only differences, so each functional is made to match one measured line of each element, which no shift depends on: O 1s at 539.9 eV in H2O gas (as given by Ozaki et al., 2016); C 1s at 290.84 eV in CH4 gas (as given by Wang and Chong, 2025); Ru 3d5/2 at 280 eV from the Fermi level in ruthenium (as given by the X-Ray Data Booklet).", "known_errors": "Our lab check was on faces of metals, clean and with atoms or small molecules. r²SCAN missed 19 measured shifts of the substrate's own top atoms by 0.07 eV on average, or 20% of their mean size (RPBE by 0.06 eV and PBEsol by 0.06 eV), and by 0.1 at most, and had the right sign in 15 of the 15 of 0.2 eV or more. It missed 34 binding energies by 0.20 eV on average, or 0.05% (RPBE by 0.26 eV and PBEsol by 0.27 eV), and by 0.7 at most. In a change of those from one species or surface to another it missed by 0.29 eV, or 23% of the changes' mean size. That met our own marks. It had no case like this one, with such a species on this sort of substrate, so these values' errors may be larger. On the molecules by which we chose the PAW files, r²SCAN's shifts differed on average from those of all-electron PySCF, whose whole core relaxes, by 0.03 eV for O (2%; 8 molecules; 0.05 eV in the final-state part alone), 0.05 eV for C (1%; 10 molecules; 0.03 eV in the final-state part alone) and 0.34 eV for Ru (5%; 3 molecules; 0.07 eV in the final-state part alone). In tests on Al, Cu or Ru, a line moved by 0.02 eV on average and 0.07 at most with the holes twice as far apart, at the same coverage (6 holes, in PBEsol); by 0.01 eV on average and 0.02 at most with a finer k-mesh (6 holes, in PBEsol); by 0.04 eV on average and 0.14 at most with a cutoff of 600 eV and exact projectors (6 holes, in r²SCAN). At the top of a tall species the holes' distance moved one by 0.11 eV. No thicker slab of a metal was tested. No shift of a surface species from a free molecule was checked against measurements, and such a one also has the error of the face's vacuum level. The lines are for this coverage, and include the field of the species in the other cells. In three PBEsol tests outside metals, a quarter of the coverage moved a line by 0.14 to 0.37 eV, or 14 to 27% of the species' change to the vacuum level. A line also depends on its structure: bonds 0.02 Å shorter moved one molecule's Hf 4f by 0.22 eV.", "substrate": {"about": "Its own lines are of a hole in a supercell of 96 atoms of the bulk crystal, at the slab's calculated lattice. The scales' crystals have lattices of their own, so even a pure metal's line can differ a little from the one that sets its scale.", "binding_energy_eV": {"Ru 3d5/2": {"r²SCAN": 279.99, "RPBE": 280.0, "PBEsol": 279.99}}, "clean_face's_work_function_eV": {"r²SCAN": 5.21, "RPBE": 5.02, "PBEsol": 5.3}, "work_function_with_the_species_in_r²SCAN_eV": 4.2}, "lines": [{"line": "O 1s", "atom": "O1", "which_is": "O in tBuOH, bonded to H and C, and to Ru of the surface", "atoms_like_it_with_itself": 1, "bond_lengths_ang": {"H": [0.97], "C": [1.48], "surface Ru": [2.23]}, "hydrogen_bonds": ["donated to O, 2.01 Å from the H"], "height_over_the_clean_face's_outermost_heavy_atom_ang": 1.0, "binding_energy_eV": {"r²SCAN": 532.55, "RPBE": 532.55, "PBEsol": 532.56}, "shifts": [{"from": "free tBuOH's O bonded to H and C", "eV": {"r²SCAN": -0.52, "RPBE": -0.66, "PBEsol": -0.48}, "initial-state_part_in_r²SCAN_eV": 2.3, "final-state_part_in_r²SCAN_eV": -2.82}], "in_r²SCAN": {"bader_charge_without_and_with_the_hole_e": [-1.2, -0.79], "species'_gain_of_bader_electrons_with_the_hole": 0.29, "correction_for_the_hole's_images_already_included_eV": -0.09}}, {"line": "C 1s", "atom": "C2", "which_is": "C in tBuOH, bonded to O and 3 C", "atoms_like_it_with_itself": 1, "bond_lengths_ang": {"O": [1.48], "C": [1.51, 1.52, 1.52]}, "height_over_the_clean_face's_outermost_heavy_atom_ang": 2.3, "doubt": "With a hole in every cell the work function is under 2 eV, so the species probably draws too many electrons. In one such test, putting the holes twice as far apart cut those by 30%, and the line by 0.11 eV.", "binding_energy_eV": {"r²SCAN": 286.63, "RPBE": 286.62, "PBEsol": 286.61}, "shifts": [{"from": "free tBuOH's C bonded to O and 3 C", "eV": {"r²SCAN": -0.37, "RPBE": -0.49, "PBEsol": -0.39}, "initial-state_part_in_r²SCAN_eV": 1.49, "final-state_part_in_r²SCAN_eV": -1.86}], "in_r²SCAN": {"bader_charge_without_and_with_the_hole_e": [0.45, -0.61], "species'_gain_of_bader_electrons_with_the_hole": 0.32, "correction_for_the_hole's_images_already_included_eV": -0.19}}, {"line": "C 1s", "atom": "C3", "which_is": "C in tBuOH, bonded to 3 H and C", "atoms_like_it_with_itself": 3, "bond_lengths_ang": {"H": [1.09, 1.09, 1.09], "C": [1.52]}, "height_over_the_clean_face's_outermost_heavy_atom_ang": 2.7, "doubt": "With a hole in every cell the work function is under 2 eV, so the species probably draws too many electrons. In one such test, putting the holes twice as far apart cut those by 30%, and the line by 0.11 eV.", "binding_energy_eV": {"r²SCAN": 284.81, "RPBE": 284.9, "PBEsol": 284.74}, "shifts": [{"from": "free tBuOH's C bonded to 3 H and C", "eV": {"r²SCAN": -0.46, "RPBE": -0.52, "PBEsol": -0.47}, "initial-state_part_in_r²SCAN_eV": 1.11, "final-state_part_in_r²SCAN_eV": -1.57}], "in_r²SCAN": {"bader_charge_without_and_with_the_hole_e": [-0.01, -1.1], "species'_gain_of_bader_electrons_with_the_hole": 0.23, "range_of_the_like_atoms'_initial-state_shifts_from_this_one_eV": [-0.06, 0.14], "correction_for_the_hole's_images_already_included_eV": -0.26}}, {"line": "Ru 3d5/2", "atom": "Ru4", "which_is": "surface Ru bonded to 9 Ru, and to O of the species", "atoms_like_it_with_itself": 1, "bond_lengths_ang": {"Ru": "2.58 to 2.72", "species O": [2.23]}, "height_over_the_clean_face's_outermost_heavy_atom_ang": -1.2, "binding_energy_eV": {"r²SCAN": 279.68, "RPBE": 279.7, "PBEsol": 279.74}, "shifts": [{"from": "the substrate's own line", "eV": {"r²SCAN": -0.31, "RPBE": -0.3, "PBEsol": -0.26}, "initial-state_part_in_r²SCAN_eV": -0.26, "final-state_part_in_r²SCAN_eV": -0.05}], "in_r²SCAN": {"bader_charge_without_and_with_the_hole_e": [0.15, -0.14], "correction_for_the_hole's_images_already_included_eV": 0.0}}], "agreement_of_the_functionals": {"shifts_whose_sign_they_agree_on": 4, "shifts_whose_sign_they_disagree_on": 0, "their_mean_span": "0.10 eV, or 25% of the shifts' mean size"}, "clean_face's_top_atoms'_binding_energies_in_r²SCAN_eV": ["O bonded to 3 Ru, 0.0 Å deep: 530.12", "Ru bonded to O and 9 Ru, 1.1 Å deep: 280.10", "Ru bonded to 9 Ru, 1.2 Å deep: 279.49", "Ru bonded to 12 Ru, 3.2 Å deep: 280.20"], "structure": {"about": "In Å, with z along the outward normal. The atoms with lines are numbered, and the rest of the species and the slab's nearest atoms follow.", "cell_ang": [[10.788, 0.0, 0.0], [-5.394, 9.343, 0.0], [0.0, 0.0, 22.0]], "atoms": ["O1 0.00 0.00 0.00", "C2 0.36 -0.53 1.33", "C3 1.78 -0.10 1.65", "Ru4 0.18 -0.37 -2.19", "C 0.21 -2.03 1.27", "C -0.66 0.08 2.29", "H 0.39 -2.45 2.26", "H 0.95 -2.46 0.58", "H -0.79 -2.31 0.94", "H 2.48 -0.53 0.94", "H 1.87 0.99 1.62", "H 2.05 -0.43 2.66", "H -0.59 1.17 2.28", "H -1.67 -0.21 2.01", "H -0.46 -0.26 3.31", "H 0.04 0.97 0.05", "O 0.18 2.69 -0.99", "O 2.89 -1.95 -1.02", "Ru -1.19 0.40 -4.24", "Ru 1.55 0.40 -4.24", "Ru 0.18 -1.96 -4.23", "O -2.51 -1.94 -1.02", "Ru 1.62 1.91 -2.16", "Ru -2.53 -0.29 -2.16", "Ru -1.26 1.92 -2.18", "Ru 2.89 -0.30 -2.16", "Ru -1.09 -2.78 -2.15", "Ru 1.46 -2.77 -2.16"]}, "run_times": ["the ground state of a slab in VASP, in PBEsol and then RPBE and then r²SCAN (83 atoms): 1,981 s on 16 vCPUs (Intel Xeon).", "a core hole of a slab in VASP, in PBEsol and then RPBE and then r²SCAN, 4 runs (83 atoms): 1,560 to 2,476 s each on 16 vCPUs (AMD EPYC)."]}